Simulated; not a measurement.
{"formula": "Tl2InPuBr6", "space_group": "P2_1/c", "property": "relaxed structure and formation energy", "method": {"name": "r²SCAN+U (U = 1 eV on Pu)", "program": "dft", "known_error": "On 18 oxides and halides of Np and Pu in our tests, each left out of the fit of its elements' energies, it missed measured formation enthalpies by 0.04 eV per atom on average, but, partly against estimated enthalpies, it put some halides 0.05 to 0.27 too low."}, "notes": ["A learned potential took the relaxation's first steps, and DFT finished it. No distortion of lower symmetry was looked for, except any that an order of spins or orbitals brings, so the crystal may be unstable against one.", "The values with spin–orbit coupling rest on a further run, with no atom moved and the spins started along c. All the others leave it out.", "The hull is built from a list of measured and predicted phases of these elements, in the same method. Most of those were relaxed by a learned potential and then loosely by DFT, which in a few left the potential's cell as it was.", "The energies of the metals with a U, and of O₂, F₂ and Cl₂, each have a shift that is fitted to measured formation enthalpies.", "The density takes Pu's mass number as 244.", "A label such as Br1 counts that element's sites, in the structure's order.", "Our list of phases has no other structure of this formula, so none was compared.", "The moments on plutonium are the spins alone, without the orbital moment, which opposes the spin and is usually as large or larger. The real moments on plutonium, and their order, may be quite different, or they may vanish. With five 5f electrons plutonium's real moment is about 1 μB at most, and with six it is zero, so a larger spin here doesn't mean a larger real moment.", "Plutonium has no stable isotope, so this crystal is radioactive.", "The formation energy isn't corrected for spin–orbit coupling.", "In our tests on NpO₂ and PuO₂, the gap in r²SCAN+U was 0.9 to 1.4 eV too narrow (against the measured gaps in McCleskey et al., J. Appl. Phys. 113, 013515, 2013).", "r²SCAN+U can choose the wrong magnetic order, or give one to a crystal that really has none."], "caution": "Some of these results are doubtful; see the notes after them.", "values": {"formation_energy_eV_per_atom": -1.345, "energy_above_hull_meV_per_atom": 32, "band_gap_eV": 1.67, "gap_is_direct": false, "least_direct_gap_eV": 1.72, "density_g_per_cm3": 5.62, "volume_Å3_per_atom": 36.85, "magnetic_order": "ferromagnetic", "kind_of_order_is_decided_in_this_method": false, "net_moment_μB_per_formula_unit": 5.0, "band_gap_with_spin_orbit_eV": 1.7, "dimensions_of_bonding": 3, "is_polar": false, "nearest_neighbours_Å": {"Pu–Br": 2.88, "In–Br": 3.26, "Tl–Br": 3.27}, "neighbours": {"Tl": "7 Br at 3.27 to 3.68 Å [1 more Br at 4.34 Å]", "In": "6 Br (4 at 3.26 and 2 at 3.29 Å) [InBr₆ octahedron, angles 79 to 101°]", "Pu": "6 Br (4 at 2.88 and 2 at 2.90 Å) [PuBr₆ octahedron]", "Br1": "1 Pu at 2.88 Å, 1 In at 3.26 Å and 3 Tl (1 at 3.32, 1 at 3.56 and 1 at 3.68 Å)", "Br2": "1 Pu at 2.90 Å, 1 In at 3.29 Å and 2 Tl at 3.43 and 3.48 Å", "Br3": "1 Pu at 2.88 Å, 1 In at 3.26 Å and 2 Tl at 3.27 and 3.36 Å"}, "lowest_mixture_of_other_formulas": [{"formula": "Tl2PuBr5", "space_group": "Pnma", "share_of_atoms": 0.8, "formation_energy_eV_per_atom": -1.531, "structure_is_from": "Alexandria"}, {"formula": "InBr", "space_group": "Cmcm", "share_of_atoms": 0.2, "formation_energy_eV_per_atom": -0.765, "structure_is_from": "the Materials Project"}], "energy_above_that_mixture_meV_per_atom": 32}, "structure": {"cell": {"a": 7.656, "b": 8.658, "c": 12.963, "beta": 120.94}, "sites": [["Tl", "4e", 0.1956, 0.0926, 0.7371], ["In", "2a", 0, 0, 0], ["Pu", "2d", 0.5, 0, 0.5], ["Br", "4e", 0.1379, 0.1647, 0.451], ["Br", "4e", 0.2678, 0.7148, 0.422], ["Br", "4e", 0.4117, 0.0617, 0.2597]], "relaxed_in": "r²SCAN+U (U = 1 eV on Pu)", "before_relaxation": {"source": "a calculated one from the Alexandria database", "space_group": "P2_1/c", "cell": {"a": 7.781, "b": 8.632, "c": 13.351, "beta": 122.03}, "sites": [["Tl", "4e", 0.2007, 0.0842, 0.7344], ["In", "2a", 0, 0, 0], ["Pu", "2d", 0.5, 0, 0.5], ["Br", "4e", 0.1446, 0.1721, 0.4485], ["Br", "4e", 0.2642, 0.7177, 0.4246], ["Br", "4e", 0.4038, 0.0606, 0.2634]]}}, "notes_on_the_results": {"notes": ["Through its 7 Br, Tl shares a face with 1 In, edges with 3 Tl, 1 In and 3 Pu, and corners with 4 Tl, 2 In and 1 Pu. Through its 6 Br, In shares faces with 2 Tl, edges with 2 Tl, and corners with 4 Tl and 6 Pu. Through its 6 Br, Pu shares edges with 6 Tl, and corners with 2 Tl and 6 In.", "The formation energy is relative to hcp Tl, tetragonal In, Pu's fitted energy and solid Br₂.", "The magnetic order is undecided, since the lowest states are too close to rank with confidence. The spins lie 7.7 Å or more apart and hardly couple, so they would be paramagnetic at all but the lowest temperatures.", "Occupations of the f shells' natural orbitals, out of 1 for each spin, with U = 1 eV on Pu: Pu, majority 1.00 × 3, 0.99 × 2, 0.08, 0.07 and minority 0.04 × 2, 0.03, 0.01 × 3, 0.00. These 5f orbitals are found without spin–orbit coupling, which would mix them, so the real states are combinations of them.", "The electrons with a U may settle in several states, and this is the lowest that a search found in this cell.", "The band gap is indirect, from the zone-boundary point k = (0, 0.5, 0.5) to the zone-boundary point k = (0.5, 0.5, −0.5). Both edges of the gap belong to the majority spin. The least direct gap within one spin lies at the zone-boundary point k = (0, 0.5, 0.5). Here k is in the reciprocal axes of the conventional cell."]}, "run_times": {"relaxation_and_ground_state": ["The learned potential PET-OMat, first guess at the structure, which DFT may not use (20 atoms): 9 s on 4 vCPUs (AMD EPYC).", "r²SCAN+U single point, 5 runs (20 atoms, spin-polarised): from 37 s (12 k-points, light settings) to 8.4 min (12 k-points) on 4 vCPUs (Intel Xeon), summing to 13 min.", "r²SCAN+U single point, 8 runs (spin-polarised, light settings): from 17 s (20 atoms, 12 k-points) to 2.1 min (40 atoms, 9 k-points) on 16 vCPUs, summing to 5.5 min.", "r²SCAN+U search for the lowest filling of the orbitals, 2 runs (20 atoms, 4 k-points, spin-polarised, light settings): 83 s to 2.5 min each on 4 vCPUs (Intel Xeon).", "r²SCAN+U relaxation, 3 runs (20 atoms, spin-polarised): from 4.7 min to 7.1 min (both of those: 60 k-points, 2 steps) on 16 vCPUs (Intel Xeon), summing to 18 min.", "r²SCAN+U single point with band energies, 4 runs (20 atoms, spin-polarised): from 64 s (12 k-points, bands at 14 k-points) to 2.4 min (60 k-points, bands at 62 k-points) on 16 vCPUs (Intel Xeon), summing to 7.0 min.", "r²SCAN+U+SOC single point with band energies (20 atoms, 12 k-points, bands at 14 k-points): 12 min on 16 vCPUs (Intel Xeon).", "Together these used 12 vCPU-hours."]}}